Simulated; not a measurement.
{"formula": "Na3Sc3TiS8", "space_group": "R-3m", "property": "effective masses", "method": {"name": "r²SCAN without spin–orbit coupling or phonons, as the bare bands' conductivity masses, averaged over each edge's carriers at 300 K", "program": "The DFT code and BoltzTraP2 26.3.1", "known_error": "In our tests against HSE06 with spin–orbit coupling, r²SCAN's mean masses were 8% off for the electrons of 12 semiconductors and 13% off for the holes of nine, which were mostly too light."}, "notes": ["A carrier's mass is the harmonic mean over directions.", "The distance to the next band is the least at one k-point, among the states within 0.1 eV of the edge.", "The remaining notes are on the crystal's structure and ground state.", "The gap in r²SCAN is typically 20 to 30% too narrow, by our tests."], "values": {"electron_mass_mₑ": 1.7, "electron_masses_by_direction_mₑ": {"in the ab plane": 1.3, "along c": 5.0}, "electron_density_of_states_mass_mₑ": 2.5, "effective_density_of_conduction_states_at_300_K_per_cm3": 1e+20, "conduction_bottom_at": "Γ", "distance_to_the_next_conduction_band_eV": 0.02, "hole_mass_mₑ": 0.67, "hole_masses_by_direction_mₑ": {"in the ab plane": 0.45, "along c": 13}, "hole_density_of_states_mass_mₑ": 1.8, "effective_density_of_valence_states_at_300_K_per_cm3": 6.3e+19, "valence_top_at": "Γ", "distance_to_the_next_valence_band_eV": 0.0}, "structure": {"cell": {"a": 7.383, "c": 19.965}, "sites": [["Na", "9d", 0.5, 0, 0.5], ["Sc", "9e", 0.5, 0, 0], ["Ti", "3a", 0, 0, 0], ["S", "6c", 0, 0, 0.2609], ["S", "18h", 0.1597, 0.8403, 0.0696]], "relaxed_in": "r²SCAN", "starting_structure": "a calculated one from the Alexandria database"}, "ground_state": {"method": "r²SCAN", "program": "dft", "energy_above_hull_meV_per_atom": 11, "magnetic_order": "none"}, "notes_on_the_results": {"notes": ["Two bands meet at the valence top, to within 5 meV."]}, "run_times": {"this_property": ["r²SCAN single point with band energies (15 atoms, 3×3×3 k-mesh, bands at 32 k-points): 15 s on 4 vCPUs (Intel Xeon).", "r²SCAN single point with band energies, 5 runs (15 atoms, 3×3×3 k-mesh): from 6 s (bands at 162 k-points) to 27 s (bands at 179 k-points) on 16 vCPUs, summing to 89 s.", "BoltzTraP2, band interpolation and Boltzmann transport (15 atoms, 6 bands, 594 irreducible k-points): 16 s on 4 vCPUs (AMD EPYC).", "Together these used 26 vCPU-minutes."]}}